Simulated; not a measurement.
{"formula": "V4Ni2N", "space_group": "Fd-3m", "property": "magnetic moments under pressure", "method": {"name": "r²SCAN, from cells of slightly less and more volume with the shape and atoms relaxed, at 0 K", "program": "dft", "known_error": "In our tests of r²SCAN on three strongly magnetic metals, the net moment's fall with pressure was within 12% of the measured one in two of them, but three times too small in YFe₂, and in 29 crystals whose d ln m/d ln V was 1 or more, another meta-GGA found no magnetic order in half, and typically differed by a factor of two in the rest."}, "caution": "Some of these results are doubtful; see the notes after them.", "structure": {"origin_choice": 2, "cell": {"a": 10.782}, "sites": [["V", "16c", 0, 0, 0], ["V", "48f", 0.4435, 0.125, 0.125], ["Ni", "32e", 0.2067, 0.2067, 0.2067], ["N", "16d", 0.5, 0.5, 0.5]], "relaxed_in": "r²SCAN", "starting_structure": "a calculated one from the Materials Project"}, "values": {"log_moment_slope_with_log_volume": 9.45, "hydrostatic_bulk_modulus_GPa": 231}, "ground_state": {"method": "r²SCAN", "program": "dft", "energy_above_hull_meV_per_atom": 0, "magnetic_order": "antiferromagnetic"}, "notes_on_the_results": {"notes": ["With 2% less and more volume (steps of 0.02 in ln V), and the shape and atoms relaxed, in the same magnetic order, the pressure changes by +4.86 and −4.37 GPa, which is a bulk modulus of 231 GPa.", "The integral of the spin density's size, which is 0.27 μB per atom, changes by −16.91% when squeezed and by +20.88% when stretched, so d ln m/d ln V is 9.45.", "Its elastic constants didn't settle whether the structure is mechanically stable, and these results are for it with its symmetry kept.", "The remaining notes are on the crystal's structure and ground state.", "DFT often gives a metal weak moments that the real one lacks, so this one's may not be real.", "In its magnetic order, a distortion shifts atoms by up to 0.05 Å, which is averaged out in the structure that is given."]}, "run_times": {"this_property": ["r²SCAN relaxation in a fixed cell, 5 runs (56 atoms, 150 k-points, spin-polarised): from 4.2 min (2 steps) to 14 min (4 steps) on 16 vCPUs, summing to 39 min."]}}